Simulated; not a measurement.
{"title": "CHF₃ breaking its C–F bond, on bare 4H-SiC(11-20)", "sort": "an etchant's dissociation", "process": "chemical etching, by neutral molecules or atoms in a vacuum, with no ions, light or solvent", "equation": "the surface + CHF₃(g) → CF₂ (on 1 C and 1 Si) + F (on 1 Si) + H (on 1 C)", "notation": "A star marks an atom that is bound to the rest of the solid, a dot a dangling bond, and (g) one molecule or atom in the gas.", "surface": "bare 4H-SiC(11-20).", "molecules": ["CHF₃, trifluoromethane"], "series": [{"series": "A molecule breaks one of its bonds on a bare surface (the surface: bare 4H-SiC(11-20))", "what_changes": "the etchant", "here": "CHF₃"}, {"series": "A molecule breaks one of its bonds on a bare surface (the etchant: CHF₃)", "what_changes": "the surface and its site", "here": "bare 4H-SiC(11-20)"}], "method": {"slab": "The slab was cut from the bulk crystal, with 7 atomic layers and a bare, relaxed back. The lowest 3 are held. The best arrangements from annealing with the learned potential PET-MAD-S were at most 0.01 eV lower in DFT. For this record DFT relaxed all but the 48 held atoms of the slab's 112 (Si₅₆C₅₆), in a periodic cell of 10.65 by 10.07 Å at 90° (1.07 nm²) that is 25 Å high.", "dft": "Plane-wave PAW DFT, with a cutoff of 570 eV (around which the plane waves fade out), a 2×2 mesh of k-points shifted from Γ by 0.5 and 0.5 of a step, Gaussian smearing of 0.01 eV and a dipole correction. Each gas is one molecule in a box, at the same cutoff. Structures were converged on r²SCAN+rVV10's own forces, to 0.03 eV/Å unless a doubt says otherwise, by our optimiser, in which a learned potential only chooses the next point. Each energy is then a single point with a search for lower electronic states, magnetic ones included. The values in HSE06-D3(BJ), rev-vdW-DF2, RPBE and ωB97M-V are such single points on r²SCAN+rVV10's structures, and not those methods' own minima or saddles. RPBE has no dispersion term, so can put a state that dispersion binds, as it does a large adsorbed molecule, far too high.", "search": "Paths were searched with the potential PET-MAD (PET-MAD-S 1.6, learned from r²SCAN without spin), with D3(BJ) added. From 6 choices of reacting atoms it relaxed 112 poses with the bonds half made, tried to climb from 17 of them to saddles, and drove the bonds from 10 other starts, and found 19 paths, repeats included. The choices were of these sorts: with only F drawn to Si; with F drawn to Si and C to C; with F drawn to Si and C to Si. 6 of the lowest paths were then tried in DFT. The record gives one that runs downhill from the gas if there is one, and otherwise the lowest, preferring those without side reactions. Each saddle has a negative curvature in DFT, and was followed down on both sides. A lower path, or another reaction altogether, may exist. Any barrier between the gas and the path's start wasn't searched for in DFT. Beside those counts, a second search from 40 new starts, with another learned potential, offered DFT no further path. The lowest product was sought from poses of the whole gas, and then by 640 relaxations in another learned potential, with the fragments set down at random sites or as in like cases' products. DFT relaxed 4 of the forms that those searches gave. The times that are listed leave out those searches' runs on the potentials.", "zero_point_terms": "They are harmonic, from the vibrations of 9 atoms at and around the reacting bonds, with all the others held.", "warnings": "The optimiser's points go through the program's interface for dynamics, which can warn of a trajectory's energy whenever the search jumps to an unrelated structure. A real change of electronic state at a given structure shows against its single point, and is then listed as a doubt."}, "known_errors": ["This sort of step hasn't been checked against measurements. Where 17 saddles from the same search were set against experiments, mostly for small molecules on silicon and metals, r²SCAN+rVV10's energy from the gas was off by 0.38 eV on average (70% of their mean size), and too low in 16.", "In a random 44 steps with a whole barrier, a harder search from another seed moved that by a mean 0.04 eV (3%), and lowered no highest saddle by over 0.05 eV, but in two it found only a barrier 0.3 or 0.5 eV (5 or 48%) higher. Of eight with a partial or stray path, it lowered one by 1.05 eV (75% of those barriers' mean). Of 11 with no barrier, it gave a saddle in one. ", "Energies are electronic ones, extrapolated to no smearing, with no zero-point, thermal or entropy terms and no spin–orbit coupling. They hold for this slab and coverage, and the slab's size wasn't varied for this case.", "The usual search tries only some starts, at nearby pairs of sites, so for a dissociation it can miss a much easier route, such as an attack from another side or by a farther atom."], "doubts": ["Some of these results are doubtful; see the notes after them."], "reacting_bonds": {"mechanism_searched": "One C–F bond parts. The halves were drawn towards open atoms of the surface, but are free to end anywhere, or to part further.", "site_and_mechanism": "with only F drawn to Si", "bonds_to_break": ["F115–C113"], "pairs_that_the_search_drew_together": ["Si97–F115"]}, "outcome": "One saddle was found on the path. At its highest saddle the molecule is also losing an H, so that isn't the saddle of the named bond's plain splitting. The lowest product found with no other bond of the gas parted is CHF₂ (on 1 C and 1 Si) + F (on 1 Si). At another site the product's fragments didn't hold, but parted further as DFT relaxed them, for a reaction energy of -4.83 eV in r²SCAN+rVV10.", "values": [{"quantity": "barrier", "definition": "The energy of the saddle less that of the path's start.", "eV": {"r²SCAN+rVV10": 0.18, "HSE06-D3(BJ)": 0.31, "rev-vdW-DF2": 0.18, "RPBE": 0.25, "ωB97M-V": 0.35}, "agreement": "The slab's 4 methods with dispersion span 0.17 eV, or 94% of r²SCAN+rVV10's value.", "zero_point_term_to_add_eV": {"r²SCAN+rVV10": -0.14}}, {"quantity": "saddle's energy from the gas", "definition": "The energy of the saddle less that of the reactants apart. It's negative where the saddle lies below the gas's level.", "eV": {"r²SCAN+rVV10": -0.28, "HSE06-D3(BJ)": -0.09, "rev-vdW-DF2": -0.17, "RPBE": 0.4, "ωB97M-V": -0.15}, "agreement": "The slab's 4 methods with dispersion agree on the sign, and span 0.19 eV, or 68% of r²SCAN+rVV10's value. RPBE, without dispersion, has the opposite sign to r²SCAN+rVV10.", "zero_point_term_to_add_eV": {"r²SCAN+rVV10": -0.14}}, {"quantity": "reverse barrier", "definition": "The energy of the saddle less that of the path's end.", "eV": {"r²SCAN+rVV10": 2.94, "HSE06-D3(BJ)": 2.99, "rev-vdW-DF2": 2.84, "RPBE": 2.62, "ωB97M-V": 3.03}, "agreement": "The slab's 4 methods with dispersion span 0.19 eV, or 6% of r²SCAN+rVV10's value.", "zero_point_term_to_add_eV": {"r²SCAN+rVV10": -0.12}}, {"quantity": "largest rise", "definition": "Each method's own largest rise from one state to a later one, between the reactants and the products, among the states that it calculated. In r²SCAN+rVV10 it's from the path's start to the saddle.", "eV": {"r²SCAN+rVV10": 0.18, "HSE06-D3(BJ)": 0.31, "rev-vdW-DF2": 0.18, "RPBE": 0.4, "ωB97M-V": 0.35}, "agreement": "The slab's 4 methods with dispersion span 0.17 eV, or 94% of r²SCAN+rVV10's value.", "zero_point_term_to_add_eV": {"r²SCAN+rVV10": -0.14}}, {"quantity": "adsorption energy", "definition": "The energy of the path's start less that of the reactants apart. It's negative where the gas binds, before it reacts. Only places near the reacting sites were searched.", "eV": {"r²SCAN+rVV10": -0.46, "HSE06-D3(BJ)": -0.4, "rev-vdW-DF2": -0.35, "RPBE": 0.16, "ωB97M-V": -0.5}, "agreement": "The slab's 4 methods with dispersion agree on the sign, and span 0.15 eV, or 33% of r²SCAN+rVV10's value. RPBE, without dispersion, has the opposite sign to r²SCAN+rVV10.", "zero_point_term_to_add_eV": {"r²SCAN+rVV10": 0.01}}, {"quantity": "reaction energy", "definition": "The energy of the path's end less that of the reactants apart. It's negative where the step releases energy. The product is the minimum in which this path ends, and may not be the lowest.", "eV": {"r²SCAN+rVV10": -3.22, "HSE06-D3(BJ)": -3.08, "rev-vdW-DF2": -3.01, "RPBE": -2.22, "ωB97M-V": -3.19}, "agreement": "The slab's 4 methods with dispersion agree on the sign, and span 0.21 eV, or 7% of r²SCAN+rVV10's value. RPBE, without dispersion, has the same sign as r²SCAN+rVV10.", "zero_point_term_to_add_eV": {"r²SCAN+rVV10": -0.02}}, {"quantity": "reaction energy to the lowest product found", "definition": "The energy of the same bond's splitting, to the lowest product of a separate search over sites and conformers, which a learned potential proposed and DFT relaxed. No path to that product was calculated. This case's series take this value. In it C113 is bonded to H114, F116, F117 and C105; F115 is bonded to Si97.", "eV": {"r²SCAN+rVV10": -3.78, "HSE06-D3(BJ)": -3.62, "rev-vdW-DF2": -3.56, "RPBE": -2.7, "ωB97M-V": -3.84}, "agreement": "The slab's 4 methods with dispersion agree on the sign, and span 0.28 eV, or 7% of r²SCAN+rVV10's value. RPBE, without dispersion, has the same sign as r²SCAN+rVV10."}], "rate_constants": {"about": "log₁₀ of rates in s⁻¹ over one saddle at one site, by harmonic transition-state theory. Each takes its method's energies, and r²SCAN+rVV10's quantum vibrations of the atoms that the zero-point terms cover, with those under 50 cm⁻¹ raised to that. The spread is that of the methods with dispersion. It isn't the whole error, since tunnelling, other paths, anharmonic motion and the other atoms' entropy are left out. None is given where a barrier is too low for the theory, or from a molecule that the method binds by under 3kT. They haven't been checked against measurements, and aren't rates of growth or etching.", "tables": [{"of": "From the gas over the saddle. It's for a free site and an ideal gas at 1 Torr, and holds while adsorbed molecules mostly desorb again. None is given where they would mostly fill the site.", "rates": [{"celsius": 25, "log10_per_second": {"r²SCAN+rVV10": null, "HSE06-D3(BJ)": 4.6, "rev-vdW-DF2": null, "RPBE": -3.7, "ωB97M-V": null}}, {"celsius": 250, "log10_per_second": {"r²SCAN+rVV10": null, "HSE06-D3(BJ)": 3.5, "rev-vdW-DF2": 4.2, "RPBE": -1.3, "ωB97M-V": 4.1}}, {"celsius": 600, "log10_per_second": {"r²SCAN+rVV10": 4.2, "HSE06-D3(BJ)": 3.1, "rev-vdW-DF2": 3.6, "RPBE": 0.3, "ωB97M-V": 3.5}, "spread_in_decades": 1.1}]}, {"of": "From the path's start over the saddle. The molecule can desorb instead, so this doesn't rank gases by how readily they react.", "rates": [{"celsius": 25, "log10_per_second": {"r²SCAN+rVV10": 11.5, "HSE06-D3(BJ)": 9.3, "rev-vdW-DF2": 11.5, "RPBE": null, "ωB97M-V": 8.8}, "spread_in_decades": 2.7}, {"celsius": 250, "log10_per_second": {"r²SCAN+rVV10": 11.9, "HSE06-D3(BJ)": 10.7, "rev-vdW-DF2": 11.9, "RPBE": null, "ωB97M-V": 10.4}, "spread_in_decades": 1.5}, {"celsius": 600, "log10_per_second": {"r²SCAN+rVV10": 12.2, "HSE06-D3(BJ)": 11.5, "rev-vdW-DF2": 12.2, "RPBE": null, "ωB97M-V": 11.3}, "spread_in_decades": 0.9}]}, {"of": "Backwards from the path's end over the saddle.", "rates": [{"celsius": 25, "log10_per_second": {"r²SCAN+rVV10": -34.3, "HSE06-D3(BJ)": -35.2, "rev-vdW-DF2": -32.6, "RPBE": -28.9, "ωB97M-V": -35.9}, "spread_in_decades": 3.3}, {"celsius": 250, "log10_per_second": {"r²SCAN+rVV10": -13.5, "HSE06-D3(BJ)": -14.0, "rev-vdW-DF2": -12.5, "RPBE": -10.4, "ωB97M-V": -14.4}, "spread_in_decades": 1.9}, {"celsius": 600, "log10_per_second": {"r²SCAN+rVV10": -2.4, "HSE06-D3(BJ)": -2.7, "rev-vdW-DF2": -1.9, "RPBE": -0.6, "ωB97M-V": -3.0}, "spread_in_decades": 1.1}]}]}, "states": {"about": "All of these are r²SCAN+rVV10's, unless a key names another method. An atom's number is its place in the cell, and a bonded neighbour is any atom within about 1.3 times the sum of the covalent radii, which at a saddle can be a mere contact. Energies count from the surface before the step, with any arriving gas far away. An imaginary wavenumber is from DFT's curvature along a direction that the optimiser's model gave, so its size is a lower limit. Stiff vibrations are the harmonic ones above 1300 cm⁻¹, of the atoms around the reacting bonds alone. A slab's gap and edges are those of the whole thin slab at its k-points, surface states and underside included, so they aren't the material's own. Those points omit Γ, so they can overstate even the slab's gap, and serve only to compare states. Where a molecule has no bound empty level, its LUMO is a state of its box. The dipole is the whole cell's, and is positive where its positive end is on top.", "in_order": [{"state": "the surface before the step", "is": "a minimum", "bonded_neighbours_Å": {"Si97": "C105 1.76, C112 1.77, C95 1.85"}, "bader_charges_e": {"Si97": 2.76}, "gap_eV": {"r²SCAN+rVV10": 1.4, "HSE06-D3(BJ)": 1.97}, "band_edges_from_the_vacuum_eV": {"r²SCAN+rVV10": {"highest_filled": -5.7, "lowest_empty": -4.3}, "HSE06-D3(BJ)": {"highest_filled": -6.03, "lowest_empty": -4.05}}, "dipole_e_Å": 0.0}, {"state": "the arriving gas", "is": "a molecule of CHF₃", "lengths_Å": {"F115–C113": 1.34}, "stiff_vibrations_per_cm": [1378, 1383, 3103], "bonded_neighbours_Å": {"C113": "H114 1.09, F116 1.34, F115 1.34, F117 1.34", "F115": "C113 1.34"}, "bader_charges_e": {"C113": 1.93, "F115": -0.67}, "homo_lumo_gap_eV": {"r²SCAN+rVV10": 9.86, "HSE06-D3(BJ)": 10.66}}, {"state": "the path's start", "is": "a minimum", "energy_eV": -0.46, "lengths_Å": {"F115–C113": 1.45, "Si97–F115": 2.01}, "stiff_vibrations_per_cm": [1338, 1422, 3032], "bonded_neighbours_Å": {"Si97": "C105 1.77, C112 1.78, C95 1.87, F115 2.01", "C113": "H114 1.10, F117 1.31, F116 1.31, F115 1.45", "F115": "C113 1.45, Si97 2.01"}, "bader_charges_e": {"Si97": 2.92, "C113": 1.78, "F115": -0.71, "sum over the atoms from the gas": -0.07}, "gap_eV": {"r²SCAN+rVV10": 1.41, "HSE06-D3(BJ)": 1.99}, "dipole_e_Å": 0.22}, {"state": "the saddle", "is": "a saddle", "energy_eV": -0.28, "lengths_Å": {"F115–C113": 1.86, "Si97–F115": 1.71}, "imaginary_wavenumber_per_cm": 519, "stiff_vibrations_per_cm": [1321, 1449, 1628], "bonded_neighbours_Å": {"Si97": "F115 1.71, C105 1.79, C112 1.81, C95 1.90", "C113": "H114 1.24, F117 1.28, F116 1.28", "F115": "Si97 1.71"}, "bader_charges_e": {"Si97": 3.02, "C113": 1.55, "F115": -0.79, "sum over the atoms from the gas": -0.2}, "gap_eV": {"r²SCAN+rVV10": 1.39, "HSE06-D3(BJ)": 1.97}, "dipole_e_Å": 0.44}, {"state": "the path's end", "is": "a minimum", "energy_eV": -3.22, "lengths_Å": {"F115–C113": 3.1, "Si97–F115": 1.59}, "stiff_vibrations_per_cm": [3069], "bonded_neighbours_Å": {"Si97": "F115 1.59, C105 1.80, C112 1.81, C95 1.94", "C113": "F116 1.33, F117 1.42, C111 1.51, Si103 1.88", "F115": "Si97 1.59"}, "bader_charges_e": {"Si97": 3.06, "C113": 0.63, "F115": -0.88, "sum over the atoms from the gas": -1.47}, "gap_eV": {"r²SCAN+rVV10": 1.41, "HSE06-D3(BJ)": 1.99}, "dipole_e_Å": -0.19, "other_bonds_since_the_reactants": "Si103–C113, C107–H114 and C111–C113 formed, and C113–H114 parted"}]}, "structures": {"about": "Positions in Å of the reacting groups and the atoms that hold them, with the vacuum along +z. The minima and saddles are r²SCAN+rVV10's. The slab is periodic in its plane, so two bonded atoms may be printed a cell apart.", "the path's start": "C95 6.21 10.70 13.77; Si97 5.19 9.96 15.14; Si103 9.08 12.49 15.00; C105 5.32 8.19 15.28; C107 5.31 13.25 15.29; C111 8.91 10.76 15.19; C112 3.59 10.75 15.20; C113 6.22 11.51 17.76; H114 6.24 12.39 17.12; F115 6.14 10.37 16.86; F116 5.14 11.42 18.51; F117 7.29 11.28 18.49", "the saddle": "C95 6.21 10.69 13.77; Si97 5.23 9.98 15.24; Si103 9.09 12.49 14.99; C105 5.32 8.19 15.28; C107 5.30 13.26 15.30; C111 8.92 10.76 15.19; C112 3.60 10.75 15.19; C113 6.24 12.00 17.66; H114 5.95 12.67 16.65; F115 6.05 10.44 16.67; F116 5.35 11.77 18.56; F117 7.42 11.79 18.12", "the path's end": "C95 6.19 10.69 13.78; Si97 5.19 9.98 15.29; Si103 9.06 12.60 15.17; C105 5.29 8.18 15.27; C107 5.25 13.28 15.32; C111 8.96 10.70 15.20; C112 3.55 10.73 15.15; C113 8.84 11.36 16.56; H114 5.80 12.90 16.18; F115 5.84 10.57 16.62; F116 7.95 11.06 17.50; F117 10.09 11.16 17.20"}, "notes_on_the_results": {"doubts": ["By the path's end, C113–H114 parted too. The search didn't ask for that, and the energies include it."]}, "run_times": ["search for the step's paths with the learned potential PET-MAD and D3(BJ) (117 atoms): 3,049 s on 16 vCPUs (AMD EPYC).", "starts for a second search with the learned potential PET-MAD and D3(BJ) (117 atoms): 287 s on 8 vCPUs (AMD EPYC).", "searches for saddles and their ends with a learned potential, and not DFT (117 atoms): 170 s on one shared H100.", "r²SCAN+rVV10 relaxation, with the learned potential PET-MAD choosing the steps, 8 runs (112 to 117 atoms): 57 to 296 s each on 16 vCPUs (AMD EPYC, AMD EPYC 9755, Intel Xeon, Intel Xeon 6975P-C).", "r²SCAN+rVV10 single point, with a search for lower electronic states, 11 runs (112 to 117 atoms): 85 to 230 s each on 16 vCPUs (AMD EPYC, AMD EPYC 9755, Intel Xeon, Intel Xeon 6975P-C).", "r²SCAN+rVV10 relaxation of a molecule in the DFT code, with the learned potential PET-MAD choosing the steps (5 atoms): 20 s on 8 vCPUs (AMD EPYC).", "r²SCAN+rVV10 single point of a molecule in the DFT code, with a search for lower electronic states (5 atoms): 22 s on 8 vCPUs (AMD EPYC).", "r²SCAN+rVV10 search for saddles and their ends in the DFT code, with the learned potential PET-MAD choosing the steps (117 atoms): 1,694 s on 16 vCPUs (AMD EPYC).", "rev-vdW-DF2 single point, with a search for lower electronic states, 2 runs (112 to 117 atoms): 64 to 117 s each on 16 vCPUs (AMD EPYC, AMD EPYC 9755).", "RPBE single point, with a search for lower electronic states, 2 runs (112 to 117 atoms): 58 to 82 s each on 16 vCPUs (AMD EPYC 9755, Intel Xeon).", "HSE06-D3(BJ) single point, with a search for lower electronic states (117 atoms): 21 s on one H100.", "ωB97M-V single point, with a search for lower electronic states, 2 runs (112 to 117 atoms): 40 to 51 s each on one H100.", "rev-vdW-DF2 single point of a molecule in the DFT code, with a search for lower electronic states (5 atoms): 11 s on 8 vCPUs (AMD EPYC).", "RPBE single point of a molecule in the DFT code, with a search for lower electronic states (5 atoms): 7 s on 8 vCPUs (AMD EPYC).", "HSE06-D3(BJ) single point of a molecule in the DFT code, with a search for lower electronic states (5 atoms): 18 s on 8 vCPUs (AMD EPYC).", "ωB97M-V single point of a molecule in the DFT code, with a search for lower electronic states (5 atoms): 46 s on 8 vCPUs (AMD EPYC).", "HSE06-D3(BJ) single point, with a search for lower electronic states (112 atoms): 342 s on 16 vCPUs (AMD EPYC).", "rev-vdW-DF2 single points on 3 structures in the DFT code, with a search for lower electronic states (117 atoms): 380 s on 16 vCPUs (Intel Xeon).", "RPBE single points on 3 structures in the DFT code, with a search for lower electronic states (117 atoms): 232 s on 16 vCPUs (Intel Xeon 6975P-C).", "HSE06-D3(BJ) single points on 3 structures in the DFT code, with a search for lower electronic states (117 atoms): 62 s on one H100.", "ωB97M-V single points on 3 structures in the DFT code, with a search for lower electronic states (117 atoms): 140 s on one H100.", "r²SCAN+rVV10 force constants by finite differences in the DFT code, 4 runs (112 to 117 atoms): 421 to 1,070 s each on 16 vCPUs (AMD EPYC 9755).", "r²SCAN+rVV10 force constants by finite differences in the DFT code (5 atoms): 59 s on 8 vCPUs (AMD EPYC)."]}